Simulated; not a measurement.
{"film": "amorphous In–Ga oxide (In:Ga = 3:1)", "defect": "one added H", "method": "Plane-wave PAW DFT in VASP 6.6.1, with the potentials In_d, Ga_d_GW, Zn, O and H, at 450 eV, in a periodic amorphous cell of about 72 metal atoms, made self-consistent at the one k-point (¼, ¼, ¼). Each run begins with a rough one in PBEsol, which in a charged cell gives a BRMIX warning, as it starts from neutral atoms. Every run is a single point at a structure that r²SCAN relaxed in our DFT code, in a cell that a learned potential had quenched. A defect's structure is a minimum from a search about one site. It needn't be the lowest there, nor its charge the stable one. The cell has one defect for about 100 O, and a uniform background cancels any charge. Its O are matched to the perfect film's by the least movement, which also names any vacant site, and a distance from the defect is from the nearest of that site and its H. r²SCAN and LAK are meta-GGAs, and HSE06 is a screened hybrid. A shift is a core electron's binding energy, as XPS sees it, less its element's mean in the perfect cell. An initial-state shift has no hole, and is that of the depth of r²SCAN's 1s level, for the metals too. A shift with the hole comes from the cost in total energy of taking an electron from one atom's O 1s, In 3d, Ga 2p or Zn 2p shell and out of the cell, while the valence electrons relax, without spin, and the atoms and the other core electrons are held. That cost less the 1s level's depth is set against its mean over eight O, or two atoms of that metal, drawn at random from the perfect cell, and the difference is added to the initial-state shift. A defect's cell is aligned with the perfect one on the levels of the half of the atoms that lie furthest from the defect. The atoms described are any hydroxyl's O, the nearest metal to any H on metal and, where electrons are trapped, the nearby metal or pair of metals whose spheres gain most s electrons in r²SCAN. Beside an H, those must also match the metals that hold the electrons in our DFT code. If that leaves no O or no metal, the most changed one is added, which is that within 4 Å whose 1s level the defect moves most, up or down. In, Ga and Zn count as bonded to O within 2.65, 2.35 and 2.5 Å, and to H within 2.45, 2.2 and 2.25, and H to O within 1.3.", "film's_making": "The film is modelled by 8 cubic, periodic and stoichiometric cells of 180 atoms, with no surface and no hydrogen of their own. A learned potential cooled each from a melt, at 10 K/ps from 1,900 to 700 K, at no pressure. r²SCAN relaxed the cells to zero pressure, though a cube keeps a shear stress of about 1 GPa, and aged them: it put a vacancy (neutral, and +2) or a proton at each O, or a hydride beside each metal atom, relaxed, undid that and relaxed again, and kept any form that was over 0.04 eV lower with no O–O or metal–metal bond. A wider search can still find lower ones. A sputtered or ALD film isn't made so, and its structure may differ.", "known_errors": "An initial-state shift can have the wrong sign beside a defect: in our first 450 or so defects, r²SCAN's hole added 0.4 to 1.0 eV at a hydroxyl, and took 0.3 to 1.0 eV from a metal with trapped electrons, 0.2 ± 0.1 from a hydride's metal and 0.1 ± 0.2 from an O beside a vacancy. Beside a charged defect that was alone, with no free carriers, the shifts would be roughly 0.2 eV higher for each positive charge and lower for each negative one, which can be 100% of them, and that isn't added. The few drawn atoms leave the zero of the shifts with a hole unsure by about 0.04 eV, or 8% of a shift of 0.5 eV. In five defects' cells, a cutoff of 600 eV or four k-points moved r²SCAN's shifts by at most 0.01 eV, or 2% of their mean size. Between gases, such shifts were within about 5% of those of PySCF with all electrons, though each metal had only two or three gases. No larger cell was tried, and no second code has repeated a film.", "lab_check": "Against hydroxyls' measured O 1s shifts in eight crystalline hydroxides and oxyhydroxides, r²SCAN's were 14% (0.16 eV) off on average, mostly too small, which passes our bar of 25%. LAK's and HSE06's were 12% off. In amorphous InGaZnO₄, ZnGa₂O₄ and ZnAl₂O₄, seven separations of O 1s from a metal's line, less the same in that metal's own oxide, were 92% (0.23 eV) off in r²SCAN, which misses that bar, though the sources themselves scatter by 0.1 to 0.3 eV. The shifts of metal–metal bonds in GaSe and InSe had the right sign and were 33% too small, but are too few for a test. No shift at a vacancy or a hydride was checked.", "series": "XPS shifts: added H atoms in amorphous In–Ga oxide (In:Ga = 3:1)", "cell": {"name": "cell 4, site 89", "atoms_with_no_defect": "In54 Ga18 O108", "side_Å": 13.26, "film's_density_g/cm³": 6.51}, "charge": "+1", "hydrogen_is": "a hydroxyl", "atoms_within_4_Å_of_the_defect_or_described_below,_by_their_numbers_in_this_cell,_xyz_in_Å": "H 180: 0.00 0.00 0.00; O 125: 0.51 0.67 0.49; O 126: -1.93 -0.59 0.25; O 114: 1.40 -2.10 -0.24; In 20: 2.11 -0.65 1.29; In 50: -1.79 1.16 1.58; In 25: 1.87 1.88 -0.85; Ga 67: -2.58 0.08 -1.34; O 121: 0.78 -1.84 2.51; O 123: 2.41 0.43 -2.19; O 106: -1.86 1.39 -2.46; O 89: -2.86 1.89 -0.13; O 84: 0.35 3.07 -1.57; In 2: 0.27 -3.39 0.87; O 142: -0.80 3.16 1.40; O 76: 3.51 0.59 0.23; O 131: -0.49 1.19 3.33; O 83: 0.95 -1.60 -3.20; In 32: 0.96 2.60 2.46; O 161: -2.54 -1.51 -2.37; O 93: 2.40 1.02 2.78; O 132: -2.51 -0.55 2.89; In 46: -1.47 3.57 -0.64; In 9: -3.11 -2.07 1.23; In 53: -0.57 -0.98 3.78; O 149: 2.26 3.12 0.86", "about_this_form": ["A wider search in r²SCAN has since found a lower form at this site and charge."], "atoms": [{"line": "O 1s of atom 125", "is": "a hydroxyl's O", "neighbours_(and_how_many_O_each_metal_has)": "In at 2.22 Å (6 O), In at 2.26 Å (6 O), In at 2.60 Å (7 O); H at 0.975 Å", "from_the_defect_Å": 0.97, "in_the_perfect_film": "In at 2.14 Å (6 O), In at 2.19 Å (6 O), In at 2.19 Å (6 O), In at 2.35 Å (6 O)", "moved_from_there_Å": 0.36, "initial-state_shift_in_r²SCAN_eV": 0.94, "of_which_the_change_from_the_perfect_film_eV": 1.26, "shift_with_the_hole_eV": {"r²SCAN": 1.54, "LAK": 1.69, "HSE06": 1.54}}, {"line": "In 3d of atom 32", "is": "the most changed metal within 4 Å", "neighbours": "O at 2.04, 2.13, 2.13, 2.16 and 2.20 Å; nearest metal Ga at 3.20 Å", "from_the_defect_Å": 3.71, "in_the_perfect_film": "O at 2.07, 2.14, 2.15, 2.17, 2.21 and 2.35 Å; nearest metal In at 3.08 Å", "moved_from_there_Å": 0.09, "initial-state_shift_in_r²SCAN_eV": -0.05, "of_which_the_change_from_the_perfect_film_eV": 0.42, "shift_with_the_hole_eV": {"r²SCAN": -0.04, "LAK": -0.04, "HSE06": -0.04}}], "other_atoms_within_4_Å": {"columns": "the atom (and its neighbours), its distance from the defect in Å, its initial-state shift in r²SCAN, and the change in that from the perfect film, in eV", "rows": ["O 126 (In2Ga) 2.03 0.19 0.24", "O 114 (In3) 2.54 -0.01 0.16", "In 20 (6 O) 2.56 -0.26 0.22", "In 50 (7 O, was 6 O) 2.66 0.54 0.20", "In 25 (6 O) 2.79 -0.39 0.14", "Ga 67 (5 O) 2.91 0.10 0.07", "O 121 (In4) 3.21 0.31 0.10", "O 123 (In2Ga) 3.28 -0.11 0.06", "O 106 (InGa2) 3.38 0.15 0.04", "O 89 (In4Ga) 3.43 0.10 0.05", "O 84 (In3) 3.47 -0.22 0.06", "In 2 (5 O) 3.51 -0.15 0.07", "O 142 (In4) 3.55 0.20 0.33", "O 76 (In4) 3.56 0.06 0.14", "O 131 (In3Ga) 3.57 0.66 0.24", "O 83 (In2Ga) 3.70 0.19 0.03", "O 161 (InGa2) 3.79 0.42 0.07", "O 93 (In4) 3.81 0.08 0.30", "O 132 (In3Ga) 3.87 0.59 0.05", "In 46 (6 O) 3.92 -0.06 0.09", "In 9 (6 O) 3.93 0.17 0.09", "In 53 (5 O) 3.94 0.34 0.08", "O 149 (In4) 3.95 -0.02 0.20"]}, "initial-state_shifts_in_r²SCAN_of_the_cell's_107_O_other_than_a_hydroxyl's": {"mean_change_from_the_perfect_film_of_the_15_within_4_Å_eV": 0.14, "greatest_eV": {"here": 0.78, "at_the_same_sites_in_the_perfect_film": 0.73}, "number_over_+0.8_eV": {"here": 0, "at_the_same_sites_in_the_perfect_film": 0}}, "rough_addition_to_the_shifts_beside_the_defect_if_it_were_alone,_with_no_background_or_free_carriers,_as_a_point_charge_in_the_film's_calculated_static_permittivity_eV": 0.17, "mean_seconds_for_one_hole_on_16_vCPUs,_with_the_last_two_starting_from_r²SCAN's_orbitals": {"the start in PBEsol": 248, "r²SCAN": 388, "LAK": 555, "HSE06": 2600}, "run_times": ["r²SCAN ground state, with core levels and field gradients, in VASP, 2 runs (180 to 181 atoms): 552 to 823 s each on 16 vCPUs (AMD EPYC).", "single points with a core hole in r²SCAN, then LAK, then HSE06, in VASP, 2 runs (181 atoms): 3,039 to 4,548 s each on 16 vCPUs (AMD EPYC).", "LAK ground state, with core levels and field gradients, in VASP (181 atoms): 957 s on 16 vCPUs (Intel Xeon).", "HSE06 ground state, with core levels and field gradients, in VASP (181 atoms): 3,371 s on 16 vCPUs (AMD EPYC)."]}